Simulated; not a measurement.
{"formula": "Zr3NbBi", "space_group": "C2/m", "property": "relaxed structure and formation energy", "method": {"name": "r²SCAN", "program": "our DFT code", "known_error": "On compounds other than oxides and halides in our tests, it missed measured formation enthalpies by 0.06 eV per atom and volumes by 1.6% on average. Its competing phases and elements may have used any of our builds. Put on one zero, their energies agreed within 0.13 meV per atom in nine of ten, but about one magnetic run in fifty ended in another state."}, "notes": ["A learned potential took the relaxation's first steps, and DFT finished it. No distortion of lower symmetry was looked for, except any that an order of spins or orbitals brings, so the crystal may be unstable against one.", "The values with spin–orbit coupling rest on a further run, with no atom moved. All the others leave it out. In our tests on six compounds, our DFT code and VASP differed by 0.01 eV per atom on average in the coupling's effect on the formation energy.", "The hull is built from a list of measured and predicted phases of these elements, in the same method. Most of those were relaxed by a learned potential and then loosely by DFT, which in a few left the potential's cell as it was.", "In our tests the cohesive energies of 22 transition metals missed by 0.4 eV per atom on average, and a compound carries its elements' errors in proportion.", "Without spin–orbit coupling, which lowers free atoms of Tl, Pb, Bi and Po, the cohesive energy is too high.", "The states at the Fermi level are averaged over about 0.1 eV.", "A label such as Zr1 counts that element's sites, in the structure's order.", "The formation energy is relative to ω-Zr (lower in r²SCAN than its usual form), bcc Nb and rhombohedral Bi.", "Our list of phases has no other structure of this formula, so none was compared."], "values": {"formation_energy_eV_per_atom": -0.164, "energy_above_hull_meV_per_atom": 95, "cohesive_energy_eV_per_atom": 5.32, "band_gap_eV": 0.0, "states_at_fermi_level_per_eV_per_atom": 0.75, "unenhanced_sommerfeld_coefficient_mJ_per_K2_per_mol_of_atoms": 1.76, "density_g_per_cm3": 8.36, "volume_Å3_per_atom": 22.88, "magnetic_order": "none", "formation_energy_with_spin_orbit_eV_per_atom": -0.149, "band_gap_with_spin_orbit_eV": 0.0, "states_at_fermi_level_with_spin_orbit_per_eV_per_atom": 0.75, "dimensions_of_bonding": 3, "is_polar": false, "nearest_neighbours_Å": {"Nb–Nb": 2.84, "Zr–Nb": 2.91, "Zr–Bi": 3.01}, "neighbours": {"Zr1": "5 Nb (2 at 2.98, 2 at 3.19 and 1 at 3.52 Å), 8 Zr at 3.19 to 3.69 Å and 1 Bi at 3.30 Å", "Zr2": "3 Nb (2 at 2.91 and 1 at 3.06 Å), 2 Bi at 3.01 Å and 8 Zr (5 at 3.19 to 3.28 and 3 at 3.69 to 3.78 Å)", "Zr3": "5 Bi (2 at 3.04, 2 at 3.12 and 1 at 3.25 Å) and 8 Zr at 3.23 to 3.78 Å", "Nb": "2 Nb at 2.84 Å and 8 Zr at 2.91 to 3.52 Å", "Bi": "8 Zr at 3.01 to 3.30 Å and 1 Bi at 3.55 Å"}, "lowest_mixture_of_other_formulas": [{"formula": "Zr3Bi", "space_group": "I-4", "share_of_atoms": 0.8, "formation_energy_eV_per_atom": -0.324, "structure_is_from": "the Materials Project"}, {"formula": "Nb", "share_of_atoms": 0.2}], "energy_above_that_mixture_meV_per_atom": 95}, "structure": {"cell": {"a": 11.145, "b": 3.694, "c": 11.147, "beta": 94.53}, "sites": [["Zr", "4i", 0.0347, 0, 0.3548], ["Zr", "4i", 0.2507, 0, 0.7207], ["Zr", "4i", 0.4318, 0, 0.1326], ["Nb", "4i", 0.3385, 0, 0.4674], ["Bi", "4i", 0.1404, 0, 0.0869]], "relaxed_in": "r²SCAN", "before_relaxation": {"source": "a calculated one from the Alexandria database", "space_group": "C2/m", "cell": {"a": 11.143, "b": 3.684, "c": 11.2, "beta": 94.17}, "sites": [["Zr", "4i", 0.0353, 0, 0.3546], ["Zr", "4i", 0.2497, 0, 0.7206], ["Zr", "4i", 0.4321, 0, 0.1351], ["Nb", "4i", 0.3405, 0, 0.4663], ["Bi", "4i", 0.1417, 0, 0.0846]]}}, "notes_on_the_results": {"notes": ["No lower state came from starting with parallel or opposed spins."]}, "run_times": {"relaxation_and_ground_state": ["The learned potential PET-MAD, first guess at the structure, which DFT may not use (10 atoms): 9 s on 4 vCPUs (AMD EPYC).", "Our DFT code, r²SCAN single point, 3 runs (10 atoms): from 15 s (160 k-points, light settings) to 24 s (48 k-points, spin-polarised) on 4 vCPUs (Intel Xeon), summing to 56 s.", "Our DFT code, r²SCAN single point, 9 runs: from 8 s (10 atoms, 450 k-points) to 39 s (20 atoms, 96 k-points, spin-polarised, light settings) on 16 vCPUs, summing to 2.8 min.", "Our DFT code, r²SCAN relaxation (10 atoms, 180 k-points, 7 steps): 18 s on 16 vCPUs (AMD EPYC).", "Our DFT code, r²SCAN single point with band energies (10 atoms, 225 k-points, bands at 283 k-points): 19 s on 16 vCPUs (AMD EPYC).", "Our DFT code, r²SCAN single point with density of states (10 atoms, 96 k-points, 768-point k-mesh for the density of states): 16 s on 16 vCPUs (AMD EPYC).", "Our DFT code, r²SCAN+SOC single point with density of states (10 atoms, 96 k-points, 768-point k-mesh for the density of states): 52 s on 16 vCPUs (AMD EPYC).", "Together these used 76 vCPU-minutes."]}}